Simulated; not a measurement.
{"formula": "AgAuSn2", "space_group": "P2_1/m", "property": "optical response and colour of a metal", "method": {"name": "r²SCAN", "program": "dft", "known_error": "In our tests on 21 metals, its reflectance near 633 nm missed the measured one by 4 percentage points in the median, but by 19 to 28 in copper, TiN and AuAl₂, and in an earlier test by 38 in VN."}, "notes": ["The spectrum is that of independent particles, without local fields or spin–orbit coupling. The free electrons' damping isn't calculated, but taken as 0.1 eV. The transitions between bands are smeared by 0.1 eV, and their lifetimes, which would smooth peaks and dips, are left out.", "A reflectance is a flat surface's at normal incidence, and the colour is that of its mirror reflection in daylight. They and ε are means over polarisations. The film is free-standing and has that mean ε, and the sunlight is AM1.5G. The sphere is far smaller than the wavelength, and a value for a range is a mean over photon energy.", "r²SCAN puts the filled d bands of Ag and Au too high, so any transitions from them begin too low, in a true metal by some tenths of an eV.", "The lowest plasmon is taken as the first energy at which ε₁ rises through zero with an ε₂ under 2, or under 5 if that zero is sharp. The strongest peak of energy loss can lie far higher. Over 8 eV ε₁ often grazes zero, so the plasmon can be many eV wide, and another zero could have counted. Its energy hasn't been tested against measurement.", "The remaining notes are on the crystal's structure and ground state.", "r²SCAN puts grey tin, the reference for Sn, about 0.1 eV per atom too far below white tin, the metal (against the real difference in Mehl et al., arXiv:2010.07168). So a metal's formation energy can be about 0.1 eV too high for each Sn atom, as our fit to measured intermetallics also finds, with a wide scatter. That changes its energy above the hull only where elemental Sn is a competing phase."], "values": {"unscreened_plasma_energy_of_free_electrons_eV": 6.06, "least_unscreened_plasma_energy_over_polarisations_eV": 5.65, "polarisation_of_plasmon_and_onset": "in the direction in which the crystal conducts best", "lowest_plasmon_eV": 11.8, "interband_onset_eV": null, "reflectance_percent": {"450 nm": 69, "550 nm": 75, "633 nm": 74, "650 nm": 74}, "permittivity_at_633_nm": {"ε1": -19, "ε2": 25}, "interband_ε2": {"0.5 eV": 121, "0.75 eV": 85, "1 eV": 58, "1.25 eV": 42, "1.5 eV": 34, "2 eV": 24, "3 eV": 11, "5 eV": 4.3}, "plasmonic_quality_−ε1/ε2_at_633_nm": 0.78, "colour_CIELAB": {"L*": 89, "a*": -2, "b*": 3, "C*": 4}, "sunlight_absorbed_by_an_opaque_piece_percent": 24, "daylight_through_a_10_nm_film_percent": 17, "width_of_hyperbolic_range_eV": 0.0, "absorption_of_a_small_sphere_in_water_um2_per_um3": {"400 to 700 nm": 12, "700 to 1350 nm": 2.6}, "mean_interband_ε2_from_800_to_2500_nm": 64}, "structure": {"cell": {"a": 5.528, "b": 4.325, "c": 8.098, "beta": 113.01}, "sites": [["Ag", "2e", 0.2187, 0.25, 0.3033], ["Au", "2e", 0.1525, 0.25, 0.8057], ["Sn", "2e", 0.709, 0.25, 0.9358], ["Sn", "2e", 0.7652, 0.25, 0.4181]], "relaxed_in": "r²SCAN", "starting_structure": "a calculated one from the Alexandria database"}, "ground_state": {"method": "r²SCAN", "program": "dft", "energy_above_hull_meV_per_atom": 90, "magnetic_order": "none"}, "notes_on_the_results": {"notes": ["The free electrons' plasma energy is 6.06 eV (6.4 nearly perpendicular to the ab plane, 6.1 along b and 5.7 at 10° from a). The plasmon is given for light polarised in the direction in which the crystal conducts best. With the transitions between bands, the lowest plasmon lies at 11.80 eV, where that polarisation's ε₁ rises through zero and ε₂, with the free electrons' part, is 1.0.", "For light polarised in the direction in which the crystal conducts best, the ε₂ of the transitions between bands is already over 1 at 0.3 eV, the lowest energy that is looked at, so no onset is given. A clear window, in which it stays under 1 just above the plasmon, is looked for only where the plasmon lies under 5 eV.", "At 633 nm, depending on the polarisation, the reflectance runs from 72 to 77%, a contrast of 5 points.", "The absorption of a small sphere of it in water has no strong, clear peak between 0.5 and 5 eV, but rises to 121 μm² per μm³ by 5 eV. The sphere's plasmon needs ε₁ near −3.5 and a small ε₂."]}, "run_times": {"this_property": ["r²SCAN single point with independent-particle optics (8 atoms, 336 k-points, 168-point k-mesh for the optics, 119 bands, k·p interpolation between the k-points): 93 s on 4 vCPUs (AMD EPYC)."]}}